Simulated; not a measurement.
{"compound": "Mn2(C4H14NSi2)4", "formula": "C16H56Mn2N4Si8", "g_per_mol": 639.2, "ligands_with_charges_guessed_from_their_bond_lengths": {"C4H14NSi2": "C[SiH](C)[N-][SiH](C)C, bound 2 by 1 N, 2 by 1 N to 2 metal atoms"}, "crystal": "The start is a measured structure (at 293 K, König et al., 2014, doi:10.1021/ic5002682; COD 4338216). As it's used here, it's in P-1 and is made of molecules, with 1 C16H56Mn2N4Si8 in a primitive cell.", "method": "Plane-wave PAW DFT in VASP 6.6.1, at 520 eV, without spin–orbit coupling. rev-vdW-DF2 relaxed the crystal, with its cell and in its starting symmetry unless a mode at Γ proved clearly unstable, and the free molecule. r²SCAN-D4, r²SCAN+rVV10 and, in all but the dearest crystals, PBE0-D4 are single points on those structures. The compound is taken to stay this crystal and to evaporate whole: melting, other crystal forms, the loss of a ligand and decomposition weren't calculated, so a value doesn't show that it can be sublimed. Each molecule is in a cube that keeps it over 9 Å from its images, with a dipole correction. The crystal's k-mesh is 2×2×2 for its energies, in a primitive cell of 7.6×10.8×11.0 Å. PBE0's exact exchange is cut off at 7 Å in both phases. No other size of molecule was tried in the vapour. Every method shares rev-vdW-DF2's harmonic vibrations. The crystal has no thermal expansion or disorder, which overstates the entropy of sublimation and the pressure. The gas is ideal, with one conformer and any mirror image. Above its melting point the real pressure is the liquid's, which is lower. The vibrations come from finite differences, of 0.007 Å in the gas and 0.007 Å in the crystal, in a cell of 172 atoms at one k-point, with Phonopy and no dipole–dipole correction. Imaginary modes count as real, and none as under 8 cm⁻¹. By our own approximation, each group that can turn has a weak further spring, so that its entropy tends to a free rotor's and doesn't grow without limit.", "known_errors": ["In a check against measurements, rev-vdW-DF2 met our marks for enthalpies and temperatures, but missed our mark for changes between like compounds. They're mostly halides, carbonyls, cyclopentadienyls and β-diketonates, with no amide or alkoxide. Some vibrations, single points and gases' shapes were redone after its first scores.", "On 69 measured crystals the enthalpy's mean error was 13% in rev-vdW-DF2, 13% in r²SCAN-D4, 19% in r²SCAN+rVV10 and 11% in PBE0-D4, with biases of +8%, +3%, +17% and +3%. Part of that is the measurements', as two of one compound differ by 13% on average, in the 39 that have several. In rev-vdW-DF2 the change between 92 like pairs was off by 14 kJ/mol (81% of its mean size), with the right sign in 40 of the 53 changes of 10 kJ/mol or more.", "On 29, the kelvins at which a measured pressure is reached were off by 8%, 12%, 8% and 12%, in that order of methods, and the pressures by a mean 1.0, 1.6, 1.0 and 1.7 powers of ten. For the 16 metal-organics, hypothetical packings included, log10 of the calculated pressure over the measured one averaged +1.2, +1.9, +0.1 and +2.4, and 9 M(acac)3's entropies of sublimation were 12 to 20% too high, which r²SCAN+rVV10's high enthalpies offset.", "Hypothetical packings were off by 24% in 25 enthalpies and 15% in 6 temperatures, in rev-vdW-DF2. The worst temperature, ZrBr4's, was off by -44%.", "A second DFT program, our DFT code, repeated 44 early crystals' static energies on the same structures. It differed by a mean 1.5% in r²SCAN+rVV10, but was always lower in rev-vdW-DF2: by 4 to 7% for compounds with carbon, and by up to 18% for halides.", "In small crystals, 680 eV (six tested) or finer grids (five) moved the static energies by 0.6% at most. Another 3 Å on the least vacuum and the mesh's least repeat (eleven) moved them by up to 0.3%, or 2% in SbI3. A larger cell for the vibrations moved six crystals' entropies by up to 1.6%, and their lowest optical modes by up to 7%, but in 39 whose first cell had forces of over 0.04 eV/Å it moved the entropy by up to 6%, and in 17 of those a low mode by 10 to 58%. ", "For a random 30 early molecules of over 35 atoms, a longer search of the gas's shapes, from another seed, gained at most 0.6 kJ/mol (0.3% of the static energy). "], "spin": {"net_unpaired_electrons": "0 (opposed spins)", "about": "The lowest that a first search found in r²SCAN, for the molecule in its starting shape. It's held in both phases, with the crystal's molecules parallel. The others may differ in a metal's own spin, and so needn't be a ladder of couplings. A second search started with some metals' moments reversed or lowered, and the others are the lowest from both. The monomer's spin was chosen separately.", "others_in_kJ_per_mol_above_it": {"10": 24, "2 (partly opposed)": 146, "8": 165, "4 (partly opposed)": 208, "6": 218, "0": 664}}, "sublimation": [{"change": "Mn2(C4H14NSi2)4, crystal → Mn2(C4H14NSi2)4, gas", "static_energy_kJ_per_mol": {"rev-vdW-DF2": 168.7, "r²SCAN-D4": 151.2, "r²SCAN+rVV10": 169.1, "PBE0-D4": 152.0, "range": "17.9 kJ/mol, 11% of their mean size"}, "enthalpy_at_298_K_kJ_per_mol": {"rev-vdW-DF2": 165.5, "r²SCAN-D4": 148.0, "r²SCAN+rVV10": 165.9, "PBE0-D4": 148.8, "range": "17.9 kJ/mol, 11% of their mean size"}, "entropy_at_298_K_and_1_bar_J_per_mol_K": 296, "zero_point_change_kJ_per_mol": -3.8}, {"change": "1/2 Mn2(C4H14NSi2)4, crystal → MnC8H28N2Si4 (the monomer), gas", "static_energy_kJ_per_mol": {"rev-vdW-DF2": 181.1, "r²SCAN-D4": 172.3, "r²SCAN+rVV10": 183.6, "PBE0-D4": 176.7, "range": "11.3 kJ/mol, 6% of their mean size"}, "enthalpy_at_298_K_kJ_per_mol": {"rev-vdW-DF2": 177.2, "r²SCAN-D4": 168.4, "r²SCAN+rVV10": 179.7, "PBE0-D4": 172.8, "range": "11.3 kJ/mol, 6% of their mean size"}, "entropy_at_298_K_and_1_bar_J_per_mol_K": 308, "zero_point_change_kJ_per_mol": -4.9}], "vapour_pressure_over_the_crystal": {"°C": [25, 150, 200, 250], "log10_Pa": {"rev-vdW-DF2": [0.0], "r²SCAN-D4": [-5.5, 2.1, 4.0, 5.6], "r²SCAN+rVV10": [-8.6, -0.1, 2.1, 3.8], "PBE0-D4": [-5.6, 2.0, 5.5]}, "K_at_which_it_is_133_Pa_(1_Torr)": {"rev-vdW-DF2": 472, "r²SCAN-D4": 423, "r²SCAN+rVV10": 474, "PBE0-D4": 425, "range": "51 K, 11% of their mean size"}, "share_of_the_molecules_there": {"Mn2(C4H14NSi2)4": {"rev-vdW-DF2": 0.81, "r²SCAN-D4": 0.99, "r²SCAN+rVV10": 0.88, "PBE0-D4": 0.99}, "MnC8H28N2Si4 (the monomer)": {"rev-vdW-DF2": 0.19, "r²SCAN-D4": 0.014, "r²SCAN+rVV10": 0.12, "PBE0-D4": 0.0052}}}, "parts_of_the_first_static_energy_kJ_per_mol": {"parting_the_rigid_molecules_in_rev-vdW-DF2": 182.6, "their_relaxing_in_the_gas_in_rev-vdW-DF2": -13.9, "the_D4_term_of_r²SCAN-D4": 112.7, "the_D4_term_of_PBE0-D4": 179.0}, "in_rev-vdW-DF2": {"mean_bonds_Å": {"measured": {"Mn–N": 2.078, "Mn to Mn (bridged, and perhaps no bond)": 2.849}, "relaxed_crystal": {"Mn–N": 2.04, "Mn to Mn (bridged, and perhaps no bond)": 2.655}, "gas": {"Mn–N": 2.038, "Mn to Mn (bridged, and perhaps no bond)": 2.628}}, "crystal": {"density_g_per_cm3": 1.227, "short_contacts_between_molecules_Å": {"Si···H": 3.25, "C···H": 2.91, "H···H": 2.37}, "lowest_optical_modes_at_Γ_cm-1": "24 31 34 42 44 46 48 52 53 55 60 65", "space_group": "P-1", "hall_symbol": "-P 1", "cell_Å_and_degrees": [7.628, 10.837, 10.993, 103.728, 100.673, 91.414], "fractional_sites": "Mn 0.1124 0.0886 0.0846; Si 0.1002 0.2947 0.3039; Si 0.4737 0.2805 0.2355; Si 0.7857 0.1573 0.8624; Si 0.1805 0.1118 0.8425; N 0.2505 0.2335 0.2115; N 0.9851 0.0845 0.8980; C 0.1445 0.2632 0.4682; C 0.0679 0.4689 0.3186; C 0.5902 0.2944 0.4059; C 0.5137 0.4410 0.2026; C 0.7153 0.1464 0.6869; C 0.7951 0.3268 0.9569; C 0.1851 0.0168 0.6768; C 0.2267 0.2849 0.8517; H 0.1815 0.1646 0.4627; H 0.0264 0.2768 0.5133; H 0.2557 0.3277 0.5320; H 0.0390 0.4894 0.2237; H 0.1890 0.5281 0.3746; H 0.9561 0.4985 0.3672; H 0.5721 0.2056 0.4358; H 0.5369 0.3713 0.4716; H 0.7349 0.3178 0.4183; H 0.4576 0.4415 0.1030; H 0.6581 0.4688 0.2209; H 0.4513 0.5151 0.2651; H 0.6993 0.0466 0.6306; H 0.5863 0.1891 0.6675; H 0.8132 0.1983 0.6515; H 0.8957 0.3868 0.9326; H 0.6646 0.3670 0.9371; H 0.8292 0.3330 0.0601; H 0.3123 0.0402 0.6503; H 0.0750 0.0402 0.6075; H 0.1737 0.9138 0.6689; H 0.2217 0.3451 0.9468; H 0.3602 0.3019 0.8313; H 0.1291 0.3166 0.7800; H 0.9230 0.2228 0.2315; H 0.5617 0.1838 0.1485; H 0.6477 0.0802 0.9017; H 0.3246 0.0702 0.9361"}, "gas": {"Mn2(C4H14NSi2)4": {"search": "The learned potential OrbMol-v2 relaxed 72 shaken starts, with any groups turned, and no other isomer tried. DFT relaxed the shape that it has in the crystal's start, and the potential's lowest. The second ended lower, by 1.4 kJ/mol.", "ligand_atoms_at_bonding_distance": "Mn has 3 N (×2)", "dipole_D": 0.0, "symmetry_within_0.3_Å": {"symmetry_number": 1}, "lowest_modes_cm-1": "9i 9 24 25 27 36 37 46 48 51 54 57", "structure_Å": "Mn 1.120 -0.310 0.612; Mn -1.120 0.310 -0.612; Si 2.946 0.639 2.538; Si 3.469 -2.341 1.808; Si -2.946 -0.639 -2.538; Si -3.469 2.341 -1.808; Si 0.963 1.949 -1.676; Si 1.471 -0.918 -2.533; Si -0.963 -1.949 1.676; Si -1.471 0.918 2.533; N 2.621 -0.849 1.755; N -2.621 0.849 -1.755; N 0.857 0.223 -1.342; N -0.857 -0.223 1.342; C 2.645 0.666 4.391; C 4.640 1.368 2.167; C 4.124 -2.723 3.534; C 4.913 -2.393 0.597; C -2.645 -0.666 -4.391; C -4.640 -1.368 -2.167; C -4.124 2.723 -3.534; C -4.913 2.393 -0.597; C 0.505 2.376 -3.442; C 2.610 2.713 -1.203; C 3.269 -0.547 -2.942; C 1.310 -2.688 -1.938; C -0.505 -2.376 3.442; C -2.610 -2.713 1.203; C -3.269 0.547 2.942; C -1.310 2.688 1.938; H 2.744 1.688 4.792; H 3.375 0.026 4.913; H 1.635 0.301 4.634; H 4.739 2.389 2.570; H 4.834 1.402 1.084; H 5.429 0.750 2.630; H 3.312 -2.734 4.278; H 4.866 -1.973 3.855; H 4.618 -3.707 3.555; H 4.572 -2.244 -0.440; H 5.437 -3.363 0.642; H 5.646 -1.601 0.825; H -3.375 -0.026 -4.913; H -1.635 -0.301 -4.634; H -2.744 -1.688 -4.792; H -4.834 -1.402 -1.084; H -5.429 -0.750 -2.630; H -4.739 -2.389 -2.570; H -3.312 2.734 -4.278; H -4.866 1.973 -3.855; H -4.618 3.707 -3.555; H -4.572 2.244 0.440; H -5.437 3.363 -0.642; H -5.646 1.601 -0.825; H -0.480 1.955 -3.695; H 0.452 3.471 -3.558; H 1.242 1.996 -4.166; H 3.434 2.289 -1.798; H 2.585 3.800 -1.384; H 2.839 2.554 -0.138; H 3.678 -1.326 -3.607; H 3.885 -0.524 -2.028; H 3.386 0.420 -3.456; H 0.264 -2.958 -1.729; H 1.677 -3.361 -2.732; H 1.904 -2.892 -1.032; H 0.480 -1.955 3.695; H -0.452 -3.471 3.558; H -1.242 -1.996 4.166; H -3.434 -2.289 1.798; H -2.585 -3.800 1.384; H -2.839 -2.554 0.138; H -3.678 1.326 3.607; H -3.386 -0.420 3.456; H -3.885 0.524 2.028; H -0.264 2.958 1.729; H -1.677 3.361 2.732; H -1.904 2.892 1.032; H 1.903 1.571 1.902; H 2.523 -3.446 1.417; H -1.903 -1.571 -1.902; H -2.523 3.446 -1.417; H -0.096 2.527 -0.760; H 0.669 -0.780 -3.796; H 0.096 -2.527 0.760; H -0.669 0.780 3.796"}, "MnC8H28N2Si4 (the monomer)": {"search": "The learned potential OrbMol-v2 relaxed 40 shaken starts, with its groups turned and its ligands swung about the metal. DFT relaxed the shape that it has in the crystal's start, and the potential's lowest. They ended within 0.3 kJ/mol. A longer search with the potential, from another seed, then proposed a form. DFT relaxed that, which gained under 0.3 kJ/mol, if anything.", "net_unpaired_electrons": 5, "ligand_atoms_at_bonding_distance": "Mn has 2 N", "dipole_D_in_r²SCAN": 0.08, "symmetry_within_0.3_Å": {"symmetry_number": 4, "is_chiral": true}, "lowest_modes_cm-1": "6 10 12 13 16 32 36 53 58 63 86 92", "structure_Å": "Mn -0.024 -0.028 -0.038; Si 2.483 -1.180 1.193; Si 1.598 -2.034 -1.716; Si -2.796 0.525 1.130; Si -1.295 2.679 -0.620; N 1.481 -1.193 -0.212; N -1.508 1.158 0.170; C 2.539 -2.837 2.079; C 4.238 -0.600 0.850; C 1.599 -3.904 -1.513; C 3.098 -1.520 -2.725; C -4.434 0.448 0.210; C -3.039 1.458 2.744; C -2.532 2.969 -2.005; C -1.337 4.140 0.562; H 1.525 -3.202 2.305; H 3.094 -2.758 3.028; H 3.040 -3.598 1.460; H 4.244 0.370 0.330; H 4.775 -1.325 0.217; H 4.807 -0.491 1.788; H 0.735 -4.243 -0.921; H 2.513 -4.244 -1.001; H 1.560 -4.404 -2.494; H 3.127 -0.429 -2.868; H 3.085 -1.995 -3.719; H 4.033 -1.819 -2.223; H -4.333 -0.087 -0.747; H -5.199 -0.068 0.812; H -4.810 1.461 -0.009; H -3.386 2.487 2.557; H -3.791 0.960 3.377; H -2.099 1.519 3.314; H -2.295 3.893 -2.556; H -3.554 3.070 -1.605; H -2.533 2.134 -2.722; H -0.626 4.006 1.392; H -1.082 5.076 0.039; H -2.343 4.265 0.997; H 1.832 -0.178 2.124; H 0.360 -1.646 -2.493; H -2.381 -0.889 1.471; H 0.086 2.613 -1.236"}}}, "doubts": ["Some of these results are doubtful; see the notes after them."], "notes_on_the_results": {"doubts": ["In the relaxed crystal Mn to Mn (bridged, and perhaps no bond) is over 4% from the measured length, so the spin, the functional or the measured structure may be wrong.", "Free Mn2(C4H14NSi2)4 has 2 modes under 15 cm⁻¹ in size. Unless it's only a group's turning, such a mode swings too far in the harmonic model, and each may overstate the pressure two to four times."]}, "run_times": ["r²SCAN single point on a molecule, to choose its spin, in VASP, 8 runs (86 atoms): 111 to 776 s each on 32 vCPUs (AMD EPYC, Intel Xeon).", "rev-vdW-DF2 relaxation of a crystal and its cell in VASP (86 atoms): 3,074 s on 16 vCPUs (AMD EPYC).", "rev-vdW-DF2 force constants of a crystal by finite differences in VASP, 6 runs (172 atoms): 4,711 to 7,356 s each on 16 vCPUs (AMD EPYC, Intel Xeon).", "phonons and free energies from the force constants, in Phonopy (86 atoms): 4 s on 4 vCPUs (Intel Xeon).", "single points on a crystal, up to r²SCAN+rVV10, in VASP (86 atoms): 692 s on 16 vCPUs (AMD EPYC).", "single points on a crystal, up to PBE0, in VASP (86 atoms): 6,742 s on 32 vCPUs (AMD EPYC).", "rev-vdW-DF2 single point on a molecule in its crystal's shape, in VASP (86 atoms): 665 s on 32 vCPUs (AMD EPYC).", "a search of a molecule's shapes, with the learned potential OrbMol-v2, 3 runs (43 to 86 atoms): 185 to 649 s each on 8 vCPUs (AMD EPYC, Intel Xeon).", "rev-vdW-DF2 relaxation of a molecule in VASP, 2 runs (86 atoms): 2,174 to 3,924 s each on 32 vCPUs (AMD EPYC).", "rev-vdW-DF2 force constants of a molecule by finite differences in VASP, 12 runs (86 atoms): 2,224 to 6,822 s each on 32 vCPUs (AMD EPYC, Intel Xeon).", "single points on a molecule, up to r²SCAN+rVV10, in VASP (86 atoms): 1,610 s on 32 vCPUs (Intel Xeon).", "single points on a molecule, up to PBE0, in VASP (86 atoms): 1,534 s on 32 vCPUs (Intel Xeon).", "r²SCAN single point on a molecule, to choose its spin, in VASP, 3 runs (43 atoms): 90 to 395 s each on 16 vCPUs (AMD EPYC, Intel Xeon).", "rev-vdW-DF2 relaxation of a molecule in VASP, 3 runs (43 atoms): 1,761 to 2,720 s each on 16 vCPUs (AMD EPYC).", "rev-vdW-DF2 force constants of a molecule by finite differences in VASP, 6 runs (43 atoms): 4,700 to 7,328 s each on 16 vCPUs (AMD EPYC).", "single points on a molecule, up to r²SCAN+rVV10, in VASP (43 atoms): 4,101 s on 16 vCPUs (AMD EPYC).", "single points on a molecule, up to PBE0, in VASP (43 atoms): 6,408 s on 16 vCPUs (AMD EPYC)."]}